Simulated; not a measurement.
{"step": "Hf(MeCp)2(NH2)* → Hf(MeCp)2* + NH2*", "abbreviations": {"MeCp": "methylcyclopentadienyl, C6H7"}, "face": "HfN(100)", "about": "Part of a network of reactions for the thermal atomic layer deposition of HfN on itself. The slab was cut from the crystal at rev-vdW-DF2's lattice (a = 4.529 Å), and is 6.9 Å thick, with its lowest 50% of atoms held and Hf and N outermost. In rev-vdW-DF2 it had the lowest surface energy of 6 endings with the film's own formula, of 6 low-index faces that aren't polar, each in its smallest cell. In rev-vdW-DF2's tests of this slab with Cl, CO and an adatom, a finer k-mesh than the energies' moved an energy of adsorption by up to 0.02 eV (1.1%), a wider cell (where the site was the same) by 0.01 eV (0.6%), and more held layers by 0.07 eV (3.0%), where the percentages are of those energies' mean size. Its low work function can bring the program's warning of density in the vacuum, but 7.5 Å more vacuum moved the energies of NH₃, NH₂ and Br by at most 0.001 eV (0.1% of their binding). Vibrations are taken on a rigid slab, so by the reduced mass the stretch of a bond to one of its N, other than H's, can be a quarter or more too low.", "method": "Plane-wave PAW DFT in our DFT code. rev-vdW-DF2 made the structures and vibrations, from starts that learned potentials proposed, and r²SCAN+rVV10, optB88-vdW and RPBE are single points on those structures. optB88-vdW is close kin to rev-vdW-DF2, so their agreement shows little, and RPBE has no dispersion, so it binds large fragments too weakly. A star marks what is adsorbed. Each fragment is alone in its cell on a clean face, where a film that grows is crowded and rough. Energies are electronic, with no zero-point energy unless they say so. The slab is Hf60N60, with its lowest 60 atoms held, in a cell of 1.54 nm² by 27.5 Å, with a dipole correction. Its k-mesh is 2×2 shifted for structures and 3×3 shifted for energies, which are extrapolated from a Gaussian smearing of 0.2 eV. Each energy had a search for lower electronic states. rev-vdW-DF2's also tested for a magnet, and the other methods have spin only where it found one. Wavenumbers are with the slab held still, so by the reduced mass the stretch of a bond to one of its atoms is too low, by up to about half where that atom is much the lighter. Reactants and products are each at their lowest found, and apart, from runs that aren't among those timed here. Atoms count as bonded within 1.22 times the sum of their covalent radii plus 0.1 Å, and hollows of different stacking aren't told apart.", "search": "The learned potential PET-MAD began 18 scans and 40 guesses with the bonds half made, and refined the lowest, which it also tried at 24 other places. Another learned potential climbed from 32 copies of the lowest tops. DFT tried 4 of the lowest paths, and a lower one may exist. Moves between sites and conformers are taken to be faster than the step. One calculator jumped between all these structures, which is the likely cause of any warning on its trajectory's energy.", "known_errors": ["Against 15 barriers of small molecules on Ru, Rh, Ir and NiAl, derived from measurements (three are those of functionals that match molecular beams, one of them RPBE), the mean absolute error was 0.41 eV (46% of the mean size) in rev-vdW-DF2, 0.50 (55%) in r²SCAN+rVV10, 0.35 (39%) in optB88-vdW and 0.16 (18%) in RPBE. On average rev-vdW-DF2 put the 7 from the gas 0.56 eV (77%) too low, the 5 splittings on the surface 0.29 eV (31%) too low and the 3 recombinations 0.28 eV (22%) too high. In rev-vdW-DF2, 29 differences between them of over 0.2 eV (0.87 on average) were 58% off, and 86% had the right sign. So rev-vdW-DF2 missed our pass mark (0.2 eV and 25%, with differences under 50% off and 85% right in sign). RPBE met it. Trends between faces are barely tested. No measured case had a halogen, a precursor or a large ligand, or was on Mo or a silicide.", "In all 26 whole reactions that were checked against tabulated enthalpies (of metal halides, carbonyls and RuO₄), all four methods put the way from the gaseous precursor to the film too far uphill, by a mean 1.6 to 1.9 eV a molecule (47% to 57% of the mean size). Their spread doesn't show this error, and how it's shared among the steps is unknown.", "A random 162 steps were searched again on PET-MAD alone, about three times as hard and from another seed. In rev-vdW-DF2 its top was over 0.1 eV lower (about 14% of a typical barrier) in 24, and that much higher in 11. Only 10 of the lower ones were converged saddles that lead to the products, and those were at most 0.5 eV lower.", "As a test of the program alone, VASP made r²SCAN+rVV10 single points on the same structures for 1099 steps of smaller fragments without spin. Its barriers differed from our DFT code's by a mean 0.004 eV (0.6% of their mean size), and by at most 0.03."], "outcome": "The top is a saddle that was converged on DFT's forces, with a negative curvature along its mode. DFT relaxations from its two sides gave the structures before and after it. Those could stop at 0.05 eV/Å, so either may be a shelf and no true minimum.", "top_above_the_reactants_eV": {"r²SCAN+rVV10": 1.05, "optB88-vdW": 1.0, "RPBE": 0.84}, "reaction_energy_eV": {"r²SCAN+rVV10": 0.41, "optB88-vdW": 0.45, "RPBE": 0.22, "signs": "agree"}, "rates": {"about": "By transition-state theory, at kT/h over the highest in free energy of the top and the two sides, with no tunnelling, diffusion or count of equivalent paths. Where two fragments meet, a constant is per site, and is to be multiplied by both coverages. The adsorbate's atoms vibrate harmonically on a rigid slab, with imaginary modes and those under 50 cm⁻¹ raised to that, which understates the entropy of what is loosely bound.", "°C": [200, 300, 400], "forward": {"rev-vdW-DF2_zero_point_change_to_the_top_eV": -0.1, "rev-vdW-DF2_prefactor_over_the_top_at_300_°C_per_s": "2.7e+13", "log10_rate_constant_per_s": {"rev-vdW-DF2": [3.5, 5.3, 6.6], "r²SCAN+rVV10": [3.2, 5.1, 6.4], "optB88-vdW": [3.7, 5.5, 6.7], "RPBE": [5.5, 6.9, 8.0], "range": [2.3, 1.8, 1.6], "range_without_RPBE": [0.5, 0.4, 0.3]}}, "backward": {"rev-vdW-DF2_zero_point_change_to_the_top_eV": -0.06, "rev-vdW-DF2_prefactor_over_the_top_at_300_°C_per_s": "1.3e+13", "log10_rate_constant_per_s": {"rev-vdW-DF2": [7.8, 8.8, 9.5], "r²SCAN+rVV10": [6.9, 8.0, 8.8], "optB88-vdW": [7.7, 8.7, 9.4], "RPBE": [7.2, 8.3, 9.0], "range": [0.9, 0.8, 0.7], "range_without_RPBE": [0.9, 0.8, 0.7]}}}, "in_rev-vdW-DF2": {"apart": {"Hf(MeCp)2(NH2)*": "Hf to 4 Hf and 1 N; C to 1 Hf (×2); H to 1 Hf (×2); N to 1 Hf", "Hf(MeCp)2*": "Hf to 4 Hf and 1 N; C to 1 Hf (×2); H to 1 Hf (×2)", "NH2*": "N to 2 Hf"}, "along_the_path": {"before": {"eV_against_the_top_on_the_structures_mesh": -0.87, "parting_Hf1–N28_Å": 2.29, "bonded": "Hf to 4 Hf and 1 N; C to 1 Hf (×2); H to 1 Hf (×2); N to 1 Hf"}, "top": {"eV_against_the_top_on_the_structures_mesh": 0.0, "parting_Hf1–N28_Å": 3.2, "bonded": "Hf to 4 Hf and 1 N; C to 1 Hf (×2); H to 1 Hf (×2); N to 1 Hf"}, "after": {"eV_against_the_top_on_the_structures_mesh": -0.45, "parting_Hf1–N28_Å": 3.98, "bonded": "Hf to 4 Hf and 1 N; C to 1 Hf (×2); H to 1 Hf (×2); N to 2 Hf"}}, "at_the_top": {"bonds_to_the_slab_Å": {"Hf1–N(s)": [2.27], "Hf1–Hf(s)": [3.25, 3.32, 3.44, 3.44], "C11–Hf(s)": [2.63], "H12–Hf(s)": [2.23], "C22–Hf(s)": [2.52], "H23–Hf(s)": [2.34], "N28–Hf(s)": [2.18]}, "own_bonds_Å": {"Hf1–C6": 2.56, "C2–C6": 1.5, "Hf1–C7": 2.54, "C6–C7": 1.44, "Hf1–C9": 2.53, "C7–C9": 1.42, "Hf1–C11": 2.58, "C9–C11": 1.44, "Hf1–C13": 2.6, "C6–C13": 1.41, "C11–C13": 1.42, "Hf1–C19": 2.69, "C15–C19": 1.49, "Hf1–C20": 2.38, "C19–C20": 1.43, "Hf1–C22": 2.28, "C20–C22": 1.5, "Hf1–C24": 2.38, "C22–C24": 1.49, "Hf1–C26": 2.69, "C19–C26": 1.4, "C24–C26": 1.42}, "bader_charge_e": -0.7, "bader_charges_e": {"Hf1": 1.64, "C2": 0.05, "C6": -0.12, "C7": -0.14, "C9": -0.17, "C11": -0.31, "C13": -0.15, "C15": 0.03, "C19": -0.08, "C20": -0.27, "C24": -0.23, "C26": -0.09, "N28": -1.28}, "work_function_eV": {"clean": 2.87, "with_it": 2.63}, "d_band_centre_of_the_bonded_atoms_when_clean_eV": 1.44, "largest_move_of_a_slab_atom_Å": 0.19, "wavenumbers_cm-1": "216i 48 53 65 69 87 102 110 113 123 142 164 168 170 178 235 237 281 288 310 327 342 367 428 441 506 543 569 583 589 591 619 626 705 726 733 754 804 825 826 852 859 891 897 929 938 964 966 980 1002 1012 1016 1036 1041 1044 1137 1155 1209 1232 1242 1327 1333 1354 1357 1363 1366 1385 1427 1430 1443 1445 1479 1483 1491 2884 2919 2924 2932 2965 2992 3011 3024 3091 3096 3110 3117 3142 3165 3361 3478"}}, "notes": ["Whatever has over nine atoms other than H is in a wider cell than the rest. Each energy is taken against its own cell's clean slab."], "run_times": ["a search for a fragment's poses with the learned potential PET-MAD (150 atoms): 1,696 s on 16 vCPUs (AMD EPYC).", "a search for a step's saddles with the learned potential PET-MAD (150 atoms): 1,147 s on 16 vCPUs (AMD EPYC).", "rev-vdW-DF2 search for a saddle and its ends in our DFT code, with the learned potential PET-MAD choosing the steps, 2 runs (150 atoms): 1,903 to 4,546 s each on 16 vCPUs (AMD EPYC, Intel Xeon).", "rev-vdW-DF2 relaxation of a slab in our DFT code (120 atoms): 125 s on 16 vCPUs (AMD EPYC).", "a run of our DFT code that needed more memory, 2 runs (120 to 150 atoms): 237 to 345 s each on 16 vCPUs (AMD EPYC).", "rev-vdW-DF2 single point on a slab in our DFT code, with a search for lower electronic states, 2 runs (120 to 150 atoms): 620 to 1,102 s each on 32 vCPUs (AMD EPYC, Intel Xeon).", "r²SCAN+rVV10 single point on a slab in our DFT code, with a search for lower electronic states, 2 runs (120 to 150 atoms): 689 to 994 s each on 16 vCPUs (AMD EPYC, Intel Xeon).", "optB88-vdW single point on a slab in our DFT code, with a search for lower electronic states, 2 runs (120 to 150 atoms): 323 to 816 s each on 16 vCPUs (Intel Xeon).", "RPBE single point on a slab in our DFT code, with a search for lower electronic states, 2 runs (120 to 150 atoms): 214 to 226 s each on 16 vCPUs (AMD EPYC, Intel Xeon).", "rev-vdW-DF2 single point on a slab in our DFT code, with a search for lower electronic states (120 atoms): 122 s on 16 vCPUs (AMD EPYC).", "searches for saddles and their ends with a learned potential, and not DFT (150 atoms): 39 s on one shared H100.", "rev-vdW-DF2 force constants of an adsorbate by finite differences in our DFT code, 5 runs (150 atoms): 1,705 to 6,623 s each on 16 vCPUs (AMD EPYC, Intel Xeon)."]}